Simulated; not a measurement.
{"formula": "K2ZnNiF6", "space_group": "Fm-3m", "property": "orbital make-up of the electronic states", "method": {"name": "r²SCAN+U (U = 2.4 eV on Ni), with Löwdin's projections of the states", "program": "our DFT code", "known_error": "In our tests on eleven compounds of Cr to Ni, VASP's U, which acts on other orbitals than our DFT code's, gave the d states 1 to 9 points more of the valence edge, in one made the lowest empty state another band's, and moved the d states' centre up by up to 0.4 eV and the anion's p down by up to 0.6 in the five where those were compared, while another choice of orbitals often changes a share by 10 to 60% of itself."}, "notes": ["Our DFT code projects the states on free atoms' orbitals, made orthogonal by Löwdin's method, and our own script averages over energy, so counts and shares are approximate.", "A shell's centre is the mean energy of the middle 80% of its filled states, over all its element's atoms, and its marks are the means around their 10% and 90% points. Its count includes its share of the bonds, so a formally empty shell has one too.", "What a shell has below the lowest energy that is counted, as in the 2s bands of N, O and F, is left out, so its count can be short.", "In our tests against measurement (in arXiv:1505.05245 and arXiv:2007.11150), r²SCAN put the d states of Zn and Cd 1.6 to 3.2 eV too high.", "Energies are from the valence-band top, and states are counted down to −12 eV, or −17 for K 3p and Zn 3d. A shell may have gaps between its marks, so its centre is a mean and needn't be a level. Weight in a distant band can pull a mark far out, and the centre too.", "The U lowers the filled states of the shell that it acts on and raises the empty ones, so these figures depend on its size.", "The shares of the highest filled and the lowest empty state are means over any states that are degenerate with them. Those within 0.3 eV can differ, since a flatter band nearby can outweigh that state.", "The rest of the states lies in shells that aren't named, such as most elements' outer s, or in no orbital, as between the atoms. Most metals' empty p shells aren't projected on, so their neighbours' counts and shares take in part of that weight.", "The remaining notes are on the crystal's structure and ground state.", "In our tests on five chlorides and bromides, the gap in r²SCAN with a U was up to 1.5 eV too narrow. We have tested no fluoride, whose gap may be several eV too narrow.", "r²SCAN+U can choose the wrong magnetic order, or give one to a crystal that really has none."], "caution": "The crystal's structure or ground state is in some doubt; see the notes after the results.", "values": {"filled_shells": {"K 3p": {"electrons_per_atom": 6.0, "centre_eV": -10.98, "lower_mark_eV": -11.1, "upper_mark_eV": -10.9}, "Zn 3d": {"electrons_per_atom": 10.0, "centre_eV": -3.59, "lower_mark_eV": -5.2, "upper_mark_eV": -1.6}, "Ni 3d": {"electrons_per_atom": 8.1, "centre_eV": -1.96, "lower_mark_eV": -4.8, "upper_mark_eV": -0.6}, "F 2p": {"electrons_per_atom": 5.8, "centre_eV": -3.04, "lower_mark_eV": -5.2, "upper_mark_eV": -1.5}}, "shares_within_0.3_eV_of_the_valence_band_top_percent": {"F 2p": 56, "Ni 3d": 26, "Zn 3d": 17, "the rest": 1}, "shares_within_0.3_eV_of_the_conduction_band_bottom_percent": {"Ni 3d": 85, "F 2p": 7, "the rest": 8}, "shares_of_the_highest_filled_state_percent": {"F 2p": 57, "Ni 3d": 25, "Zn 3d": 17, "the rest": 1}, "shares_of_the_lowest_empty_state_percent": {"Ni 3d": 83, "F 2p": 4, "the rest": 13}}, "structure": {"cell": {"a": 8.056}, "sites": [["K", "8c", 0.25, 0.25, 0.25], ["Zn", "4a", 0, 0, 0], ["Ni", "4b", 0.5, 0.5, 0.5], ["F", "24e", 0.2509, 0, 0]], "relaxed_in": "r²SCAN+U (U = 2.4 eV on Ni)", "starting_structure": "a calculated one from the Alexandria database"}, "ground_state": {"method": "r²SCAN+U", "program": "our DFT code", "energy_above_hull_meV_per_atom": 3, "magnetic_order": "antiferromagnetic"}, "notes_on_the_results": {"notes": ["The highest energy at which K 3p holds most of the states is −10.83 eV, and the next band begins 4.50 eV above that.", "The remaining notes are on the crystal's structure and ground state.", "In rougher runs, whose k-points may differ, another magnetic order lies only 1.0 meV per Ni above the one that is given, and has a gap in r²SCAN+U that is about 0.4 eV wider."]}, "run_times": {"this_property": ["Our DFT code, r²SCAN+U single point with density of states (20 atoms, 75 k-points, 700-point k-mesh for the density of states, spin-polarised): 30 s on 16 vCPUs (AMD EPYC)."]}}